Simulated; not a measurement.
{"formula": "AgCo5Se8", "space_group": "Cm", "property": "Bader charges", "method": {"name": "r²SCAN, with Bader's analysis of the density", "program": "our DFT code", "known_error": "In our tests on over 100 crystals, our DFT code's and VASP's mean charges of an element differed by 0.01 e in the median, and by about 0.3 e at most, in perchlorates, where our DFT code's match a calculation with all the electrons."}, "notes": ["Sites are numbered by element in the order of the structure's list, and are given only where an element's atoms differ by 0.05 e or more.", "A Bader charge is not an oxidation state: in a salt it's usually smaller, and in an alloy it also counts how the atoms share the space.", "Our own script averages the atoms' charges, and gives any maximum of the density on a bond between two like atoms of a non-metal or metalloid to those atoms.", "Electrons between the atoms, as in an electride, count as an atom's unless the density has a maximum there.", "The remaining notes are on the crystal's structure and ground state.", "Without a U, r²SCAN can turn an insulating sulfide or selenide with moments into a metal, as r²SCAN did GaV₄S₈ in our tests, though most such metals had no gap in HSE06 either.", "r²SCAN can give a metal moments that are too large, or that the real one lacks, and can choose the wrong order."], "caution": "The crystal's structure or ground state is in some doubt; see the notes after the results.", "structure": {"cell": {"a": 18.544, "b": 3.509, "c": 8.214, "beta": 107.22}, "sites": [["Ag", "2a", 0, -0.5, 0], ["Co", "2a", 0.1273, 0, 0.4908], ["Co", "2a", 0.1777, 0, 0.8252], ["Co", "2a", 0.4744, 0, 0.5234], ["Co", "2a", 0.7742, 0, 0.1917], ["Co", "2a", 0.8159, 0, 0.5496], ["Se", "2a", 0.0423, 0, 0.698], ["Se", "2a", 0.2376, 0, 0.366], ["Se", "2a", 0.2994, 0, 0.0273], ["Se", "2a", 0.391, 0, 0.7021], ["Se", "2a", 0.55, 0, 0.3363], ["Se", "2a", 0.6539, 0, 0.9981], ["Se", "2a", 0.712, 0, 0.6695], ["Se", "2a", 0.8978, 0, 0.3833]], "relaxed_in": "r²SCAN", "starting_structure": "a calculated one from the Alexandria database"}, "values": {"mean_charges_e": {"Ag": 0.36, "Co": 0.58, "Se": -0.41}, "charges_of_unlike_sites_e": {"Co1": 0.67, "Co2": 0.52, "Co3": 0.58, "Co4": 0.56, "Co5": 0.58, "Se1": -0.46, "Se2": -0.52, "Se3": -0.3, "Se4": -0.37, "Se5": -0.46, "Se6": -0.33, "Se7": -0.46, "Se8": -0.36}, "mean_basin_volumes_Å3": {"Ag": 24.7, "Co": 10.4, "Se": 22.3}}, "ground_state": {"method": "r²SCAN", "program": "our DFT code", "energy_above_hull_meV_per_atom": 60, "magnetic_order": "antiferromagnetic", "kind_of_order_is_decided_in_this_method": false}, "notes_on_the_results": {"notes": ["The remaining notes are on the crystal's structure and ground state.", "The crystal's relaxation moved far from the starting structure.", "The magnetic order is undecided, since a start with parallel spins from this structure ends lower.", "Relaxed from the crystal's structure, a start with parallel spins ends as low or lower, so the magnetic order is in doubt."]}, "run_times": {"this_property": ["Our DFT code, r²SCAN single point with Bader charges (28 atoms, 200 k-points, spin-polarised): 12 min on 16 vCPUs (Intel Xeon)."]}}